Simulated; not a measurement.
{"formula": "BaCd(SO4)2", "space_group": "C2/m", "property": "relaxed structure and formation energy", "method": {"name": "r²SCAN", "program": "dft", "known_error": "On oxides and halides in our tests, it missed measured formation enthalpies by 0.07 eV per atom and volumes by 1% on average. Its competing phases and elements may have used any of our builds. Put on one zero, their energies agreed within 0.13 meV per atom in nine of ten, but about one magnetic run in fifty ended in another state."}, "notes": ["A learned potential took the relaxation's first steps, and DFT finished it. No distortion of lower symmetry was looked for, except any that an order of spins or orbitals brings, so the crystal may be unstable against one.", "The hull is built from a list of measured and predicted phases of these elements, in the same method. Most of those were relaxed by a learned potential and then loosely by DFT, which in a few left the potential's cell as it was.", "A label such as O1 counts that element's sites, in the structure's order.", "The formation energy is relative to bcc Ba, hcp Cd, orthorhombic S₈ and O₂ molecules.", "Our list of phases has no other structure of this formula, so none was compared.", "The gap in r²SCAN is typically 20 to 30% too narrow, by our tests."], "values": {"formation_energy_eV_per_atom": -1.965, "energy_above_hull_meV_per_atom": 28, "cohesive_energy_eV_per_atom": 4.61, "band_gap_eV": 5.13, "gap_is_direct": false, "least_direct_gap_eV": 5.22, "density_g_per_cm3": 4.05, "volume_Å3_per_atom": 15.09, "magnetic_order": "none", "dimensions_of_bonding": 3, "is_polar": false, "nearest_neighbours_Å": {"S–O": 1.46, "Cd–O": 2.24, "Ba–O": 2.73}, "neighbours": {"Ba": "10 O (4 at 2.73, 2 at 2.82 and 4 at 3.21 Å)", "Cd": "6 O (2 at 2.24 and 4 at 2.30 Å) [CdO₆ octahedron, angles 79 to 101°]", "S": "4 O (1 at 1.46 and 3 at 1.49 Å)", "O1": "1 S at 1.46 Å and 1 Cd at 2.24 Å (S–O–Cd 146°)", "O2": "1 S at 1.49 Å and 3 Ba (1 at 2.82 and 2 at 3.21 Å)", "O3": "1 S at 1.49 Å, 1 Cd at 2.30 Å (S–O–Cd 128°) and 1 Ba at 2.73 Å"}, "shortest_distances_of_other_pairs_Å": {"Ba–S": 3.59}, "lowest_mixture_of_other_formulas": [{"formula": "BaSO4", "space_group": "Pnma", "share_of_atoms": 0.5, "formation_energy_eV_per_atom": -2.453, "structure_is_from": "the Materials Project"}, {"formula": "CdSO4", "space_group": "Pmn2_1", "share_of_atoms": 0.5, "formation_energy_eV_per_atom": -1.533, "structure_is_from": "the Materials Project"}], "energy_above_that_mixture_meV_per_atom": 28}, "structure": {"cell": {"a": 8.336, "b": 5.366, "c": 8.118, "beta": 94.35}, "sites": [["Ba", "2a", 0, 0, 0], ["Cd", "2c", 0, 0, 0.5], ["S", "4i", 0.3812, 0, 0.7235], ["O", "4i", 0.2619, 0, 0.5827], ["O", "4i", 0.3116, 0, 0.8867], ["O", "8j", 0.0155, 0.2739, 0.2836]], "relaxed_in": "r²SCAN", "before_relaxation": {"source": "a calculated one from the Alexandria database", "space_group": "C2/m", "cell": {"a": 8.613, "b": 5.405, "c": 8.226, "beta": 93.28}, "sites": [["Ba", "2a", 0, 0, 0], ["Cd", "2c", 0, 0, 0.5], ["S", "4i", 0.3718, 0, 0.7253], ["O", "4i", 0.2549, 0, 0.5888], ["O", "4i", 0.3058, 0, 0.8896], ["O", "8j", 0.0273, 0.2738, 0.2841]]}}, "notes_on_the_results": {"notes": ["Through its 10 O, Ba shares edges with 6 Ba, 2 Cd and 4 S, and corners with 2 S. Through its 6 O, Cd shares edges with 2 Ba, and corners with 6 S. Through its 4 O, S shares edges with 2 Ba, and corners with 1 Ba and 3 Cd.", "No moments survive from a start with parallel spins.", "The band gap is indirect, from the zone-boundary point k = (1, 0, −0.5) to Γ. The least direct gap lies at Γ. Here k is in the reciprocal axes of the conventional cell."]}, "run_times": {"relaxation_and_ground_state": ["The learned potential PET-MAD, first guess at the structure, which DFT may not use (12 atoms): 24 s on 4 vCPUs (Intel Xeon).", "r²SCAN single point, 2 runs (12 atoms): 21 s (48 k-points, spin-polarised) and 35 s (240 k-points) on 4 vCPUs (Intel Xeon).", "r²SCAN relaxation (12 atoms, 48 k-points, 6 steps): 17 s on 4 vCPUs (Intel Xeon).", "r²SCAN single point with band energies (12 atoms, 48 k-points, bands at 102 k-points): 9 s on 16 vCPUs (Intel Xeon).", "r²SCAN single point with band energies, 2 runs (12 atoms, 48 k-points): 14 s (bands at 20 k-points) and 19 s (bands at 10 k-points) on 4 vCPUs (Intel Xeon).", "Together these used 11 vCPU-minutes."]}}